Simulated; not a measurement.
{"formula": "K2PtICl3", "space_group": "Amm2", "property": "relaxed structure and formation energy", "method": {"name": "r²SCAN+rVV10", "program": "our DFT code"}, "notes": ["A learned potential took the relaxation's first steps, and DFT finished it. No distortion of lower symmetry was looked for, except any that an order of spins or orbitals brings, so the crystal may be unstable against one.", "The values with spin–orbit coupling rest on a further run, with no atom moved. All the others leave it out. In our tests on six compounds, our DFT code and VASP differed by 0.01 eV per atom on average in the coupling's effect on the formation energy.", "The hull is built from a list of measured and predicted phases of these elements, in the same method. Most of those were relaxed by a learned potential and then loosely by DFT, which in a few left the potential's cell as it was.", "In our tests the cohesive energies of 22 transition metals missed by 0.4 eV per atom on average, and a compound carries its elements' errors in proportion.", "A label such as Cl1 counts that element's sites, in the structure's order.", "The formation energy is relative to bcc K, fcc Pt, solid I₂ and Cl₂ molecules.", "Our list of phases has no other structure of this formula, so none was compared.", "In our tests on compounds of Rh, Ir, Pd, Pt or Au with oxygen or a halogen, the gap in r²SCAN+rVV10 was typically 30 to 50% narrower than HSE06's, which may itself be too wide."], "values": {"formation_energy_eV_per_atom": -1.458, "energy_above_hull_meV_per_atom": 50, "cohesive_energy_eV_per_atom": 3.37, "band_gap_eV": 1.39, "gap_is_direct": true, "least_direct_gap_eV": 1.39, "density_g_per_cm3": 3.97, "volume_Å3_per_atom": 30.23, "magnetic_order": "none", "formation_energy_with_spin_orbit_eV_per_atom": -1.445, "band_gap_with_spin_orbit_eV": 1.29, "least_direct_gap_with_spin_orbit_eV": 1.29, "dimensions_of_bonding": 3, "is_polar": true, "nearest_neighbours_Å": {"Pt–Cl": 2.31, "Pt–I": 2.58, "K–Cl": 3.15}, "neighbours": {"K": "6 Cl (2 at 3.15, 2 at 3.17 and 2 at 3.22 Å) and 2 I at 3.68 Å [distorted KCl₆I₂ cube]", "Pt": "3 Cl (2 at 2.31 and 1 at 2.37 Å) and 1 I at 2.58 Å [PtCl₃I square]", "I": "1 Pt at 2.58 Å and 4 K at 3.68 Å", "Cl1": "1 Pt at 2.37 Å and 4 K at 3.22 Å", "Cl2": "1 Pt at 2.31 Å and 4 K (2 at 3.15 and 2 at 3.17 Å)"}, "lowest_mixture_of_other_formulas": [{"formula": "KCl", "space_group": "Fm-3m", "share_of_atoms": 0.429, "formation_energy_eV_per_atom": -2.288, "structure_is_from": "the Materials Project"}, {"formula": "K2PtCl6", "space_group": "Fm-3m", "share_of_atoms": 0.321, "formation_energy_eV_per_atom": -1.519, "structure_is_from": "the Materials Project"}, {"formula": "Pt7I15", "space_group": "Im-3m", "share_of_atoms": 0.209, "formation_energy_eV_per_atom": -0.19, "structure_is_from": "our own calculations"}, {"formula": "Pt", "share_of_atoms": 0.041}], "energy_above_that_mixture_meV_per_atom": 50}, "structure": {"cell": {"a": 4.193, "b": 10.91, "c": 9.252}, "sites": [["K", "4d", 0, 0.2243, 0], ["Pt", "2b", 0.5, 0, 0.2566], ["I", "2b", 0.5, 0, 0.5359], ["Cl", "2b", 0.5, 0, 0.0007], ["Cl", "4e", 0.5, 0.2118, 0.2543]], "relaxed_in": "r²SCAN+rVV10", "before_relaxation": {"source": "a calculated one, made by putting other elements into a structure from the Materials Project or the Crystallography Open Database and relaxing it with the learned potential PET-OMat", "space_group": "Amm2", "cell": {"a": 4.408, "b": 10.985, "c": 9.744}, "sites": [["K", "4d", 0, 0.2267, 0], ["Pt", "2b", 0.5, 0, 0.2513], ["I", "2b", 0.5, 0, 0.5182], ["Cl", "2b", 0.5, 0, 0.0082], ["Cl", "4e", 0.5, 0.2114, 0.2504]]}}, "notes_on_the_results": {"notes": ["No moments survive from a start with parallel spins.", "The band gap is direct, at the zone-boundary point k = (0, 1, 0). The valence bands are as high at a point near k = (0, 0.56, 0), to within 0.01 eV. Here k is in the reciprocal axes of the conventional cell."], "on_the_method": {"known_error": "On compounds with a large volume per atom in our tests, it missed measured formation enthalpies by 0.06 eV per atom and volumes by 1.7% on average. Its competing phases and elements may have used any of our builds. Put on one zero, their energies agreed within 0.13 meV per atom in nine of ten, but about one magnetic run in fifty ended in another state."}}, "run_times": {"relaxation_and_ground_state": ["The learned potential PET-MAD, first guess at the structure, which DFT may not use (7 atoms): 11 s on 4 vCPUs (AMD EPYC).", "Our DFT code, r²SCAN+rVV10 single point, 3 runs (7 atoms): from 10 s (32 k-points) to 21 s (192 k-points) on 4 vCPUs (Intel Xeon), summing to 46 s.", "Our DFT code, r²SCAN+rVV10 relaxation (7 atoms, 48 k-points, 6 steps): 21 s on 4 vCPUs (Intel Xeon).", "Our DFT code, r²SCAN+rVV10 single point with band energies, 2 runs (7 atoms, 48 k-points): 7 s (bands at 11 k-points) and 21 s (bands at 69 k-points) on 4 vCPUs (Intel Xeon).", "Our DFT code, r²SCAN+rVV10+SOC single point with band energies (7 atoms, 32 k-points, bands at 11 k-points): 25 s on 16 vCPUs (Intel Xeon).", "Together these used 14 vCPU-minutes."]}}